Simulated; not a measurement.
{"formula": "Ba2MnSe4", "space_group": "Pnma", "property": "electric field gradients and quadrupole couplings", "method": {"name": "r²SCAN+rVV10", "program": "dft", "known_error": "In our tests on 74 crystals, none a known magnet or with a U, 83 quadrupole couplings lay typically 10% from the measured ones, but small ones can be far off, and in four salts with nearly degenerate d orbitals Fe's Mössbauer splittings were mostly 1.6 to 3 times too large."}, "notes": ["The gradients are for atoms at rest. Vzz is the tensor's principal value of largest size. A coupling is the size of eQVzz/h, for the isotope's tabulated quadrupole moment Q (Stone, IAEA, INDC(NDS)-0833, 2021). A site's number counts its element's sites in the structure's order.", "The gradients are those of the magnetic state, whose order, uneven filling of the orbitals or slight distortion can give a site a gradient or an asymmetry that the structure's symmetry forbids. Where it makes a site's atoms differ, the largest is given. An NQR line leaves out the hyperfine field of that order, which would split it.", "The remaining notes are on the crystal's structure and ground state.", "Without a U, r²SCAN+rVV10 can turn an insulating sulfide or selenide with moments into a metal, as r²SCAN did GaV₄S₈ in our tests, though most such metals had no gap in HSE06 either.", "r²SCAN+rVV10 can give a metal moments that are too large, or that the real one lacks, and can choose the wrong order."], "caution": "Some of these results are doubtful; see the notes after them.", "structure": {"cell": {"a": 9.572, "b": 6.812, "c": 12.369}, "sites": [["Ba", "4c", 0.0346, 0.25, 0.1574], ["Ba", "4c", 0.3604, 0.25, 0.8888], ["Mn", "4c", 0.2662, 0.25, 0.5662], ["Se", "4c", 0.0057, 0.25, 0.8871], ["Se", "4c", 0.2017, 0.25, 0.3867], ["Se", "8d", 0.155, 0.5186, 0.6388]], "relaxed_in": "r²SCAN+rVV10", "starting_structure": "a calculated one from the Alexandria database"}, "values": {"sites": {"Ba1": {"Vzz_1e21_V_per_m2": -5.64, "asymmetry": 0.12, "isotope": "137Ba", "quadrupole_coupling_size_MHz": 32.2, "highest_NQR_line_MHz": 16.1}, "Ba2": {"Vzz_1e21_V_per_m2": 4.54, "asymmetry": 0.17, "isotope": "137Ba", "quadrupole_coupling_size_MHz": 25.9, "highest_NQR_line_MHz": 13.0}, "Mn": {"Vzz_1e21_V_per_m2": -2.11, "asymmetry": 0.06, "Vzz_axis": "along a", "isotope": "55Mn", "quadrupole_coupling_size_MHz": 16.9, "highest_NQR_line_MHz": 5.05}, "Se1": {"Vzz_1e21_V_per_m2": 6.7, "asymmetry": 0.73}, "Se2": {"Vzz_1e21_V_per_m2": 14.2, "asymmetry": 0.19}, "Se3": {"Vzz_1e21_V_per_m2": 14.5, "asymmetry": 0.33}}}, "ground_state": {"method": "r²SCAN+rVV10", "program": "dft", "energy_above_hull_meV_per_atom": 84, "magnetic_order": "ferromagnetic"}, "notes_on_the_results": {"notes": ["At Mn, a coarser mesh of k-points changes the gradient by 9%.", "Among the atoms of Mn, Vzz lies along 2 different directions.", "By Löwdin's projections, Mn's d orbitals hold 5.53 electrons, and dxy + dx²−y² − (dxz + dyz)/2 − dz² is −0.02, with z along the axis of Vzz. These counts move charge from anions to cations, so they compare only between sites with like neighbours, and to about 0.03 electron. A positive imbalance makes Vzz more positive, but uneven p orbitals, which aren't counted, often outweigh it.", "At Ba1, Ba2, Se1, Se2 and Se3, a coarser mesh of k-points may change the gradient by up to a quarter, or by 0.04 × 10²¹ V/m² where it is small."]}, "run_times": {"this_property": ["r²SCAN+rVV10 single point with electric field gradients, 2 runs (28 atoms, spin-polarised): 3.1 min (72 k-points) and 6.6 min (120 k-points) on 16 vCPUs (Intel Xeon).", "r²SCAN+rVV10 single point (28 atoms, 120 k-points, spin-polarised): 2.5 min on 16 vCPUs (AMD EPYC).", "Together these used 3.3 vCPU-hours."]}}